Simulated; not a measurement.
{"formula": "Al5As3Se3", "space_group": "Pmm2", "property": "relaxed structure and formation energy", "method": {"name": "r²SCAN", "program": "dft", "known_error": "On compounds other than oxides and halides in our tests, it missed measured formation enthalpies by 0.06 eV per atom and volumes by 1.6% on average. Its competing phases and elements may have used one too. Put on one zero, their energies agreed within 0.13 meV per atom in nine of ten, but about one magnetic run in fifty ended in another state."}, "notes": ["A learned potential took the relaxation's first steps, and DFT finished it. No distortion of lower symmetry was looked for, except any that an order of spins or orbitals brings, so the crystal may be unstable against one.", "The hull is built from a list of measured and predicted phases of these elements, in the same method. Most of those were relaxed by a learned potential and then loosely by DFT, which in a few left the potential's cell as it was.", "A label such as Al1 counts that element's sites, in the structure's order.", "The formation energy is relative to fcc Al, black As (not its usual form) and trigonal Se.", "Our list of phases has no other structure of this formula, so none was compared.", "The gap in r²SCAN is typically 20 to 30% too narrow, by our tests."], "values": {"formation_energy_eV_per_atom": -0.793, "energy_above_hull_meV_per_atom": 6, "cohesive_energy_eV_per_atom": 3.9, "band_gap_eV": 1.67, "gap_is_direct": true, "least_direct_gap_eV": 1.67, "density_g_per_cm3": 3.74, "volume_Å3_per_atom": 24.09, "magnetic_order": "none", "dimensions_of_bonding": 3, "is_polar": true, "nearest_neighbours_Å": {"Al–Se": 2.32, "Al–As": 2.44}, "neighbours": {"Al1": "4 As (2 at 2.45 and 2 at 2.46 Å) [AlAs₄ tetrahedron]", "Al2": "3 Se (1 at 2.32 and 2 at 2.47 Å) and 1 As at 2.47 Å [AlSe₃As tetrahedron]", "Al3": "1 Se at 2.42 Å and 3 As (2 at 2.44 and 1 at 2.45 Å) [AlSeAs₃ tetrahedron]", "As1 and As2": "4 Al at 2.44 to 2.47 Å", "Se1": "2 Al at 2.32 Å (108° apart)", "Se2": "3 Al (1 at 2.42 and 2 at 2.47 Å)"}, "shortest_distances_of_other_pairs_Å": {"Al–Al": 3.75}, "lowest_mixture_of_other_formulas": [{"formula": "AlAs", "space_group": "F-43m", "share_of_atoms": 0.545, "formation_energy_eV_per_atom": -0.626, "structure_is_from": "the Materials Project"}, {"formula": "Al2Se3", "space_group": "Cc", "share_of_atoms": 0.455, "formation_energy_eV_per_atom": -1.006, "structure_is_from": "the Materials Project"}], "energy_above_that_mixture_meV_per_atom": 6}, "structure": {"cell": {"a": 3.951, "b": 11.841, "c": 5.663}, "sites": [["Al", "1a", 0, 0, 0], ["Al", "2g", 0, 0.3418, 0.01], ["Al", "2h", 0.5, 0.1692, 0.5038], ["As", "1c", 0.5, 0, 0.255], ["As", "2g", 0, 0.1722, 0.7573], ["Se", "1b", 0, 0.5, 0.768], ["Se", "2h", 0.5, 0.3404, 0.2706]], "relaxed_in": "r²SCAN", "before_relaxation": {"source": "a calculated one, made by putting other elements into a structure from the Materials Project or the Crystallography Open Database and relaxing it with the learned potential PET-OMat", "space_group": "Pmm2", "cell": {"a": 3.996, "b": 11.961, "c": 5.706}, "sites": [["Al", "1a", 0, 0, 0], ["Al", "2g", 0, 0.3417, 0.0122], ["Al", "2h", 0.5, 0.1687, 0.504], ["As", "1c", 0.5, 0, 0.2545], ["As", "2g", 0, 0.1725, 0.7576], ["Se", "1b", 0, 0.5, 0.7703], ["Se", "2h", 0.5, 0.3405, 0.2723]]}}, "notes_on_the_results": {"notes": ["Through its 4 As, Al1 shares corners with 12 Al (Al–As–Al 108 to 111°). Through its 1 As and 3 Se, Al2 shares corners with 8 Al (Al–Se/As–Al 106 to 111°). Through its 3 As and 1 Se, Al3 shares corners with 11 Al (Al–As/Se–Al 108 to 111°).", "The relaxed crystal is itself among the listed phases, one from Alexandria.", "No moments survive from a start with parallel spins.", "The band gap is direct, at Γ."]}, "run_times": {"relaxation_and_ground_state": ["The learned potential PET-MAD, first guess at the structure, which DFT may not use (11 atoms): 14 s on 4 vCPUs (Intel Xeon).", "r²SCAN single point (11 atoms, 32 k-points, spin-polarised): 59 s on 4 vCPUs (AMD EPYC 7R43).", "r²SCAN single point (11 atoms, 140 k-points): 7 s on 16 vCPUs (AMD EPYC).", "r²SCAN relaxation (11 atoms, 32 k-points, 4 steps): 25 s on 4 vCPUs (Intel Xeon).", "r²SCAN single point with band energies (11 atoms, 32 k-points, bands at 80 k-points): 11 s on 16 vCPUs (AMD EPYC).", "r²SCAN single point with band energies, 3 runs (11 atoms, 32 k-points): from 14 s (bands at 10 k-points) to 20 s (bands at 27 k-points) on 4 vCPUs (AMD EPYC), summing to 50 s.", "Together these used 15 vCPU-minutes."]}}